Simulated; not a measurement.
{"material": "Pm-3m TmTl(111) on P6₃/mmc Ti₃AlC₂(0001)", "family": "joints between two conductors", "design": {"substrate": "Ti3AlC2", "film": "TmTl", "fit": 1}, "method": "One abrupt interface between two stoichiometric slabs in vacuum, at 0 K, with the film strained to the substrate. Indices are on the axes of each space group's standard setting. Each crystal was relaxed beforehand in r²SCAN+rVV10 in VASP. The learned potential PET-MAD ranked its faces and endings, and with D3 chose the arrangement, and but for magnetic metals and some other magnets set the film's thinning and inner displacements and each slab's far face, which DFT holds as they are. r²SCAN+rVV10 in our DFT code (PAW, 480 eV, dipole correction) relaxed up to 6 Å on each side of the interface, and the same atoms of each slab alone, for up to three pairs of endings. The values are those of the pair with the highest work of separation less the cost of its two cuts, which is the potential's less what the bare slabs gain in DFT.", "check_against_measurements": {"summary": "The works were compared with published values for 30 pairs. The 6 pairs of solid elements, whose values rest on estimated surface energies, were 0.27 J/m² off (root mean square), but the 24 of a metal on a carbide, nitride or boride, mostly measured as liquid drops and then raised by 28% (the median by which the solid metals' calculated surface energies exceed their liquids' measured surface tensions), were 1.3 J/m² too high on average, and their differences hardly beat predicting none (1.15 against 1.26 J/m²). The work functions of 41 faces, nearly all of elements, were 0.31 eV off, and 0.11 eV too low on average. Works between other compounds, and the distance, are unchecked. About a fifth of the library was added after this comparison: most of its magnets, ordered alloys and semimetals, every crystal of over 24 atoms, and those with Pr, Nd or a noble gas.", "properties": {"work of separation": {"bar": "missed, with an error in a change of 1.18 J/m², against a bar of 0.45 and 1.44 for predicting no change", "least_change_taken_as_resolved": "1.45 J/m²"}, "contact potential": {"bar": "missed, with an error in a change of 0.41 eV, against a bar of 0.30 and 0.82 for predicting no change", "least_change_taken_as_resolved": "0.45 eV"}}}, "known_limit": "Where our DFT code holds a lanthanide's 4f shell in the core, it uses pslibrary's PAW files with an added f projector. That projector was set by agreement with VASP, so a repeat in VASP isn't wholly independent.", "warnings": ["The 4f electrons of Tm are held in the core, as for a trivalent atom, by pslibrary's PAW files with an added f projector that was set by agreement with VASP.", "Nothing tests how far the two crystals would react in time, or whether this interface could be grown. Other faces, endings or oxygen contents can give very different values."], "substrate": {"formula": "Ti3AlC2", "space_group": "P6_3/mmc", "lattice_lengths_A": [3.067, 3.067, 18.604], "face": "(0001)", "cells_in_the_ending": 1, "outer_planes_before_relaxing": "Ti, C at 1.1 Å, Ti at 2.4 Å", "on_the_relaxed_bare_face": "each element's outermost atom lies at a depth of 0.0 Å for Ti, 1.0 Å for C and 7.0 Å for Al", "bare_work_function_eV": 4.81}, "film": {"formula": "TmTl", "space_group": "Pm-3m", "lattice_lengths_A": [3.707, 3.707, 3.707], "face": "(111)", "cells_in_the_ending": 1, "outer_planes_before_relaxing": "Tl, Tm at 1.1 Å, Tl at 2.1 Å", "on_the_relaxed_bare_face": "each element's outermost atom lies at a depth of 0.0 Å for Tl and 1.1 Å for Tm", "note": "The lattice lengths are the unstrained crystal's, and the bare levels the strained film's.", "bare_work_function_eV": 4.19}, "fit": "1 cell of TmTl(111) on 3 of Ti₃AlC₂(0001), with [1-10] along [1-100], in 24.4 Å² and 48 atoms; the film is strained by +1.3% and +1.3% in the plane and −0.7% along its normal", "values": {"work_of_separation_J_per_m2": 2.84, "shortest_distance_across_A": 2.91, "contact_potential_eV": -0.62}, "standard_errors": {}, "definitions": {"work_of_separation_J_per_m2": "The energy to part the interface into two relaxed slabs, with the film still strained.", "shortest_distance_across_A": "The shortest distance between an atom of the substrate and one of the film.", "contact_potential_eV": "The film's work function less the substrate's, on the bare faces that join."}, "search": ["the learned potential PET-MAD, with D3's dispersion, relaxed 32 placings of 4 pairs of endings, and has a work of separation of 2.93 J/m² for this one", "Ti₃AlC₂ ends, before relaxing and in one cell of its face, in Ti, C at 1.1 Å, Ti at 2.4 Å", "TmTl ends, before relaxing and in one cell of its face, in Tl, Tm at 1.1 Å, Tl at 2.1 Å", "the potential has no spin, and was given Y in place of Tm"], "other_endings": ["in the same DFT with TmTl ending in Tm, Tl at 1.1 Å, Tm at 2.1 Å, which ranks 0.27 J/m² behind: contact potential −1.71 eV and work of separation 2.58 J/m², with a bare work function of 3.10 eV for TmTl and Tl–Ti nearest across (its joined cell's furthest atom, of Tl, moved 0.64 Å)", "in the same DFT with Ti₃AlC₂ ending in Al, Ti at 2.3 Å and TmTl ending in Tm, Tl at 1.1 Å, Tm at 2.1 Å, which ranks 0.44 J/m² behind: contact potential −1.28 eV and work of separation 2.42 J/m², with a bare work function of 4.38 eV for Ti₃AlC₂, a bare work function of 3.10 eV for TmTl and Tl–Al nearest across (its joined cell's furthest atom, of Al, moved 0.87 Å)"], "bonding": "shortest distance across 2.91 Å (Tl–Ti, the film's atom first); contacts within 1.17 times their covalent radii and 0.7 Å of both atoms' shortest: Tl–Ti 12.3 per nm² at 2.91–2.93 Å, Tm–Ti 12.3 per nm² at 3.47–3.48 Å", "structure": {"cell_A": [[0.0, 5.312, 0.0], [-4.6, -2.656, 0.0], [0.0, 0.0, 43.2]], "symbols": "Al Ti C Ti C Ti Al Ti C Ti C Ti Al Ti C Ti C Ti Al Ti C Ti C Ti Al Ti C Ti C Ti Al Ti C Ti C Ti Tm Tl Tm Tl Tm Tl Tm Tl Tm Tl Tm Tl", "substrate_atoms": 36, "positions_from_the_learned_potential_A": [[-3.06, -0.0, 6.58], [-3.07, 1.77, 8.82], [-1.53, 0.88, 9.91], [-3.07, -0.0, 11.19], [-3.07, 1.77, 12.48], [-1.53, 0.89, 13.56], [-3.07, 0.0, 15.84], [-1.53, 0.89, 18.12], [-3.07, 1.77, 19.18], [-3.07, 0.0, 20.47], [-1.54, 0.88, 21.76], [-3.1, 1.78, 22.83], [-4.6, 2.65, 6.58], [-0.0, 1.77, 8.82], [-3.07, 3.54, 9.91], [-0.0, -0.0, 11.19], [0.0, 1.77, 12.48], [-3.07, -1.77, 13.56], [0.0, 0.0, 15.84], [-3.07, -1.77, 18.12], [-0.0, 1.77, 19.18], [-4.6, -2.65, 20.47], [-3.07, -1.76, 21.76], [-4.59, -0.91, 22.82], [-1.53, 2.65, 6.58], [-1.53, 4.43, 8.82], [-0.0, 3.54, 9.91], [-1.54, 2.66, 11.19], [-1.53, 4.43, 12.48], [0.0, 3.54, 13.56], [-1.53, 2.66, 15.84], [0.0, 3.54, 18.12], [-1.53, 4.43, 19.18], [-1.53, 2.66, 20.48], [-4.59, 0.88, 21.77], [-1.52, -0.86, 22.82], [-1.57, 2.65, 36.62], [-0.03, -0.0, 36.13], [-3.1, -0.0, 34.75], [-1.57, 2.65, 33.54], [-0.03, -0.0, 32.58], [-3.1, -0.0, 31.41], [-1.56, 2.65, 30.35], [-0.02, -0.0, 29.2], [-3.09, -0.01, 28.22], [-1.55, 2.65, 26.92], [-0.02, 5.3, 25.8], [-3.08, -0.02, 25.14]], "relaxed_positions_A": [[-3.06, -0.0, 6.58], [-3.07, 1.77, 8.82], [-1.53, 0.88, 9.91], [-3.07, -0.0, 11.19], [-3.07, 1.77, 12.48], [-1.53, 0.89, 13.56], [-3.07, 0.0, 15.84], [-1.53, 0.89, 18.12], [-3.07, 1.77, 19.19], [-3.07, 0.0, 20.48], [-1.54, 0.88, 21.78], [-3.1, 1.78, 22.83], [-4.6, 2.65, 6.58], [-0.0, 1.77, 8.82], [-3.07, 3.54, 9.91], [-0.0, -0.0, 11.19], [0.0, 1.77, 12.48], [-3.07, -1.77, 13.56], [0.0, 0.0, 15.84], [-3.07, -1.77, 18.12], [-0.0, 1.77, 19.19], [-4.6, -2.65, 20.47], [-3.07, -1.76, 21.78], [-4.6, -0.91, 22.82], [-1.53, 2.65, 6.58], [-1.53, 4.43, 8.82], [-0.0, 3.54, 9.91], [-1.54, 2.66, 11.19], [-1.53, 4.43, 12.48], [0.0, 3.54, 13.56], [-1.53, 2.66, 15.84], [0.0, 3.54, 18.12], [-1.54, 4.43, 19.19], [-1.54, 2.66, 20.48], [-4.6, 0.88, 21.78], [-1.52, -0.86, 22.82], [-1.56, 2.64, 36.48], [-0.02, -0.02, 35.99], [-3.09, -0.02, 34.62], [-1.56, 2.64, 33.41], [-0.03, -0.02, 32.44], [-3.09, -0.02, 31.28], [-1.55, 2.64, 30.21], [-0.02, -0.01, 29.14], [-3.09, -0.01, 28.17], [-1.56, 2.64, 26.94], [-0.02, 5.3, 25.83], [-3.08, -0.01, 25.15]], "largest_force_eV_per_A": 0.02}, "run_times": ["structure search with the learned potential PET-MAD and D3 (48 atoms): 73 s on 16 vCPUs (AMD EPYC).", "r²SCAN+rVV10 relaxation of a slab in our DFT code, 7 runs (12 to 48 atoms): 33 to 152 s each on 16 vCPUs (Intel Xeon).", "r²SCAN+rVV10 single point of a slab in our DFT code, 7 runs (12 to 48 atoms): 19 to 281 s each on 16 vCPUs (Intel Xeon)."]}